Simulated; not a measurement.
{"material": "amorphous SiO₂/largely crystalline HfO₂ with an oxide layer of 50% Cs and 50% Hg", "family": "dipole layers between amorphous silica and largely crystalline hafnia", "design": {"dopant": "Hg", "codopant": "Cs", "share": 50}, "added_cations_1e14_per_cm2": {"Cs": 3.63, "Hg": 3.63}, "method": "Learned potentials made this structure. NEP89 quenched the two films, and PET-MAD relaxed them, and then, with every mass set to 25 u, melted the middle of the stack at 5000 K, held it at 3200 K for 4.5 ps, cooled it to 1400 K in 9 ps and then to 100 K, and relaxed it. r²SCAN at 500 eV (PAW, Γ point, dipole correction) then relaxed it for up to 12 steps, towards 0.12 eV/Å. Atoms tagged 0 stayed where the potentials put them, and those tagged 2 moved as one body. The undoped stacks' and crystalline oxides' values were calculated beforehand in the DFT code, with the same PAW files. A threshold shift is the vacuum step of a blank, which is the same stack with a layer of HfO₂, less this stack's.", "check_against_measurements": "This method missed its check: for six elements, differences between mean shifts were 0.32 V off, where 0.25 was allowed and predicting no change gives 0.44. That supports a large change's direction, and not its size. The other quantities are unchecked. No measured shift was compared for Cs. No measured shift was compared for Hg.", "limits": "There is no silicon channel, gate metal or fixed charge, and the layer was put at the interface by hand. The potentials have no explicit long-range electrostatics. PET-MAD's energies favour large dipoles more than r²SCAN's do, so it probably exaggerates differences between layers. The slab's free faces can set its gap. The melt's height is fixed by an assumed volume for each oxide, which the added thickness mostly repeats.", "note": "This is one small glass. Its step scatters from glass to glass by 0.6 to 1.2 V, depending on the layer, so only the mean of many is a prediction. A state's shares are as the DFT code divides it among the atoms, and another division would give other shares.", "zero_of_the_shifts": "The blank only adds HfO₂ to HfO₂, which should shift nothing, yet its vacuum step lies 0.26 ± 0.05 V from that of the stack with no layer, for an unknown cause. So the zero of these shifts is unsure by about that much, and those from the blank were mostly more negative than the measured ones.", "threshold_shift_of_all_cells_V": {"mean": -1.656, "standard_error": 0.107, "cells": 99, "mean_from_the_stack_with_no_layer": -1.392}, "r2SCAN": {"vacuum_step_hafnia_less_silica_eV": -0.179, "slab_gap_eV": 2.486, "highest_filled_state_shares": {"O": 0.8, "Si": 0.0, "Hf": 0.04, "Hg": 0.15, "Cs": 0.02}, "lowest_empty_state_shares": {"O": 0.55, "Si": 0.03, "Hf": 0.02, "Hg": 0.36, "Cs": 0.04}, "threshold_shift_V": -1.414, "largest_force_left_eV_per_angstrom": 0.127, "dopants": {"Cs": {"effective_coordination_number": 4.12, "oxygen_bond_angstrom": 2.98, "share_of_its_oxygens_on_Si": 0.41, "share_of_its_oxygens_on_Hf": 0.59}, "Hg": {"effective_coordination_number": 3.79, "oxygen_bond_angstrom": 2.399, "share_of_its_oxygens_on_Si": 0.13, "share_of_its_oxygens_on_Hf": 0.87}}, "Si_O_Si_bridges": 47, "oxygens_on_one_Si": 2, "O_O_bonds": 1}, "structure_from_the_learned_potentials": {"cell_angstrom": [10.5, 10.5, 30.0], "elements": "O O O Si O Si O Si O O O Si Si O Si O Si O O Si O O O Si Si O O O Si Si O Si O Si O Si O Si O Si O O Si O Si O O O O Si O O O O O O O O O O Si O Si O Si O O O O O Si O O O O O Hf O Hf Hf Hf Hf O O O O Hf O O Hf O O Hf O O Hf O O Hf O O O Hf O O O O Hf O Hf Hf O O O Hf O Hf O Hf O Hf O O Hf O O O O O O O O O O Hf Hf O Hf O Hf O O Hf O Hg O O O Hg Cs O Cs O Cs O Cs Hg Hg", "tags": "00010110010111000001011011011100011010101001101101001010110000110101000111112111221121212222221222112111212122122211121211122221211211212212211211111111111111", "positions_angstrom": [[5.747, 2.725, 7.733], [1.735, 3.892, 5.765], [0.318, 4.396, 7.911], [6.204, 3.123, 9.248], [6.294, 5.914, 7.593], [4.268, 4.702, 11.29], [9.85, 5.495, 10.26], [0.259, 4.372, 6.284], [9.318, 0.576, 5.503], [8.272, 5.591, 12.356], [5.131, 6.697, 5.498], [9.904, 8.754, 11.362], [0.638, 5.053, 9.326], [0.761, 2.192, 12.109], [8.843, 1.992, 6.163], [10.344, 5.91, 5.88], [7.461, 5.685, 8.695], [9.013, 8.357, 6.143], [1.593, 8.544, 7.867], [6.807, 8.952, 11.103], [6.5, 4.325, 5.542], [5.731, 8.948, 9.88], [10.253, 10.115, 12.217], [5.953, 2.95, 6.144], [1.67, 7.97, 9.346], [6.5, 7.699, 12.141], [3.918, 0.04, 8.73], [1.374, 3.884, 10.17], [9.829, 5.801, 11.851], [4.315, 8.971, 9.065], [9.634, 3.344, 5.673], [9.035, 6.769, 6.345], [1.346, 0.962, 8.535], [1.483, 3.639, 11.76], [3.1, 3.67, 12.118], [6.416, 5.857, 5.964], [0.48, 8.643, 10.19], [2.049, 9.017, 6.384], [6.763, 1.882, 10.158], [10.226, 0.905, 8.566], [7.059, 6.356, 10.108], [4.352, 7.884, 7.836], [3.193, 3.701, 6.493], [1.517, 6.384, 9.191], [6.84, 6.138, 11.702], [0.735, 9.336, 5.527], [3.065, 8.496, 10.006], [5.692, 5.103, 12.183], [9.304, 1.963, 7.732], [7.054, 1.464, 11.705], [8.743, 6.346, 7.918], [9.842, 10.011, 7.839], [0.492, 4.808, 12.497], [4.4, 3.028, 5.58], [8.399, 8.83, 10.745], [3.531, 5.275, 6.974], [4.964, 3.811, 10.068], [3.523, 6.033, 11.057], [7.236, 1.981, 5.828], [2.794, 10.474, 6.492], [9.833, 9.723, 6.239], [7.792, 6.409, 5.39], [10.051, 1.168, 11.69], [8.604, 1.707, 12.202], [3.943, 6.858, 6.6], [9.837, 1.05, 10.104], [7.516, 4.09, 9.012], [10.132, 7.372, 12.236], [2.828, 7.73, 5.786], [3.059, 2.506, 7.615], [2.815, 0.906, 7.844], [6.647, 10.375, 11.872], [3.36, 10.47, 18.211], [9.241, 2.766, 20.926], [7.518, 2.569, 18.933], [9.058, 0.236, 20.473], [0.456, 5.563, 24.18], [4.087, 5.055, 19.177], [7.612, 6.782, 20.318], [9.184, 4.028, 19.201], [2.207, 8.227, 23.075], [7.454, 5.564, 24.18], [1.297, 1.286, 16.302], [3.558, 10.495, 15.508], [7.456, 6.816, 22.596], [3.451, 7.751, 18.781], [9.205, 8.227, 23.078], [3.759, 2.352, 18.956], [7.453, 4.092, 22.792], [5.702, 2.976, 23.082], [0.454, 9.342, 22.792], [9.203, 4.416, 24.607], [7.456, 0.311, 24.186], [7.453, 1.565, 22.604], [5.257, 2.095, 16.47], [0.455, 0.31, 24.186], [5.71, 9.664, 24.608], [2.205, 4.414, 24.61], [3.258, 1.592, 16.997], [5.798, 0.213, 20.122], [7.458, 9.345, 22.789], [5.713, 7.357, 20.803], [3.816, 6.679, 20.395], [8.685, 0.122, 17.473], [5.7, 1.608, 24.559], [0.458, 2.555, 18.992], [2.203, 6.856, 24.548], [0.477, 6.528, 20.437], [5.705, 6.859, 24.55], [3.954, 5.563, 24.178], [2.287, 3.93, 19.189], [3.951, 4.09, 22.79], [9.203, 9.662, 24.61], [9.206, 1.606, 24.559], [0.51, 1.303, 20.558], [9.237, 8.048, 20.92], [2.148, 9.206, 19.199], [2.202, 1.604, 24.561], [9.295, 9.228, 19.148], [5.702, 4.418, 24.604], [4.086, 1.196, 20.494], [2.168, 5.448, 20.684], [2.988, 0.625, 14.299], [2.203, 2.973, 23.085], [0.454, 6.815, 22.595], [3.955, 6.816, 22.595], [2.207, 9.661, 24.606], [7.562, 5.293, 18.915], [9.207, 6.857, 24.552], [7.747, 8.084, 18.794], [2.173, 7.999, 20.96], [0.455, 1.563, 22.603], [0.424, 7.978, 18.935], [2.503, 3.508, 17.207], [9.203, 2.975, 23.084], [10.252, 1.542, 17.374], [3.952, 1.564, 22.603], [5.708, 8.227, 23.076], [9.255, 5.498, 20.709], [3.957, 0.311, 24.186], [3.959, 9.343, 22.792], [5.655, 2.628, 21.033], [7.335, 1.413, 20.551], [0.455, 4.09, 22.793], [4.527, 1.557, 13.494], [2.272, 0.138, 20.684], [6.198, 2.338, 12.75], [0.466, 5.095, 18.855], [6.899, 1.063, 17.024], [5.463, 8.377, 17.044], [2.118, 2.709, 20.942], [0.834, 5.247, 15.813], [9.332, 3.279, 17.109], [7.169, 4.061, 15.004], [0.48, 0.032, 18.791], [3.257, 8.199, 12.913], [1.159, 9.084, 15.865], [5.753, 3.867, 18.774]]}, "structure_after_r2SCAN": {"cell_angstrom": [10.5, 10.5, 30.0], "elements": "O O O Si O Si O Si O O O Si Si O Si O Si O O Si O O O Si Si O O O Si Si O Si O Si O Si O Si O Si O O Si O Si O O O O Si O O O O O O O O O O Si O Si O Si O O O O O Si O O O O O Hf O Hf Hf Hf Hf O O O O Hf O O Hf O O Hf O O Hf O O Hf O O O Hf O O O O Hf O Hf Hf O O O Hf O Hf O Hf O Hf O O Hf O O O O O O O O O O Hf Hf O Hf O Hf O O Hf O Hg O O O Hg Cs O Cs O Cs O Cs Hg Hg", "tags": "00010110010111000001011011011100011010101001101101001010110000110101000111112111221121212222221222112111212122122211121211122221211211212212211211111111111111", "positions_angstrom": [[5.747, 2.725, 7.733], [1.735, 3.892, 5.765], [0.318, 4.396, 7.911], [6.207, 3.11, 9.26], [6.294, 5.914, 7.593], [4.229, 4.652, 11.252], [9.804, 5.462, 10.239], [0.259, 4.372, 6.284], [9.318, 0.576, 5.503], [8.225, 5.547, 12.337], [5.131, 6.697, 5.498], [9.853, 8.737, 11.332], [0.613, 5.042, 9.336], [0.704, 2.174, 12.11], [8.843, 1.992, 6.163], [10.344, 5.91, 5.88], [7.461, 5.685, 8.695], [9.013, 8.357, 6.143], [1.593, 8.544, 7.867], [6.774, 8.915, 11.109], [6.5, 4.325, 5.542], [5.71, 8.932, 9.876], [10.18, 10.091, 12.195], [5.953, 2.95, 6.144], [1.646, 7.968, 9.346], [6.462, 7.66, 12.138], [3.918, 0.04, 8.73], [1.335, 3.856, 10.16], [9.773, 5.769, 11.834], [4.298, 8.964, 9.072], [9.634, 3.344, 5.673], [9.035, 6.769, 6.345], [1.346, 0.962, 8.535], [1.442, 3.613, 11.751], [3.057, 3.654, 12.1], [6.416, 5.857, 5.964], [0.451, 8.65, 10.17], [2.049, 9.017, 6.384], [6.73, 1.884, 10.204], [10.226, 0.905, 8.566], [7.028, 6.337, 10.102], [4.352, 7.884, 7.836], [3.193, 3.701, 6.493], [1.469, 6.387, 9.188], [6.796, 6.102, 11.698], [0.735, 9.336, 5.527], [3.043, 8.486, 10.001], [5.631, 5.071, 12.154], [9.304, 1.963, 7.732], [6.972, 1.426, 11.759], [8.743, 6.346, 7.918], [9.842, 10.011, 7.839], [0.45, 4.789, 12.466], [4.4, 3.028, 5.58], [8.353, 8.797, 10.707], [3.531, 5.275, 6.974], [4.938, 3.77, 10.039], [3.487, 5.967, 10.939], [7.236, 1.981, 5.828], [2.794, 10.474, 6.492], [9.833, 9.723, 6.239], [7.792, 6.409, 5.39], [9.986, 1.151, 11.695], [8.536, 1.684, 12.206], [3.943, 6.858, 6.6], [9.82, 1.049, 10.098], [7.516, 4.09, 9.012], [10.079, 7.345, 12.178], [2.828, 7.73, 5.786], [3.059, 2.506, 7.615], [2.815, 0.906, 7.844], [6.617, 10.327, 11.885], [2.323, 9.429, 17.689], [8.32, 1.673, 20.573], [6.624, 1.494, 18.608], [8.09, -0.842, 20.064], [-0.503, 4.462, 23.814], [3.157, 3.99, 18.908], [6.66, 5.716, 19.923], [8.25, 2.945, 18.884], [1.248, 7.127, 22.71], [6.495, 4.463, 23.814], [0.436, 0.288, 15.894], [3.081, 9.824, 15.085], [6.497, 5.716, 22.231], [2.529, 6.716, 18.411], [8.246, 7.126, 22.712], [2.781, 1.278, 18.595], [6.494, 2.992, 22.426], [4.743, 1.876, 22.716], [-0.505, 8.242, 22.427], [8.244, 3.315, 24.242], [6.497, -0.789, 23.82], [6.494, 0.465, 22.239], [4.495, 1.378, 16.266], [-0.504, -0.79, 23.821], [4.75, 8.564, 24.242], [1.246, 3.313, 24.244], [2.38, 0.672, 16.598], [4.826, -0.856, 19.718], [6.498, 8.244, 22.423], [4.772, 6.305, 20.43], [2.866, 5.636, 20.038], [7.805, -0.917, 16.999], [4.741, 0.507, 24.193], [-0.471, 1.504, 18.627], [1.244, 5.756, 24.182], [-0.479, 5.482, 20.069], [4.746, 5.758, 24.184], [2.994, 4.463, 23.812], [1.345, 2.896, 18.871], [2.992, 2.99, 22.424], [8.244, 8.562, 24.245], [8.247, 0.505, 24.193], [-0.434, 0.236, 20.188], [8.284, 6.98, 20.519], [1.206, 8.163, 18.787], [1.243, 0.503, 24.195], [8.356, 8.164, 18.744], [4.743, 3.317, 24.238], [3.142, 0.149, 20.151], [1.207, 4.402, 20.338], [2.696, 0.438, 14.212], [1.244, 1.873, 22.719], [-0.505, 5.715, 22.229], [2.996, 5.716, 22.229], [1.248, 8.561, 24.24], [6.62, 4.222, 18.517], [8.248, 5.756, 24.186], [6.827, 6.997, 18.369], [1.202, 6.94, 20.578], [-0.504, 0.463, 22.237], [-0.515, 6.927, 18.528], [1.61, 2.574, 16.868], [8.244, 1.875, 22.718], [9.377, 0.504, 16.978], [2.993, 0.464, 22.237], [4.748, 7.127, 22.71], [8.292, 4.43, 20.343], [2.998, -0.79, 23.82], [3.0, 8.243, 22.426], [4.701, 1.549, 20.656], [6.373, 0.32, 20.186], [-0.504, 2.99, 22.427], [4.376, 1.346, 13.572], [1.344, -0.926, 20.273], [6.054, 2.202, 12.83], [-0.48, 4.043, 18.516], [6.118, 0.208, 16.58], [4.533, 7.657, 16.832], [1.168, 1.632, 20.586], [-0.105, 4.282, 15.608], [8.419, 2.23, 16.752], [6.454, 3.88, 15.386], [-0.474, -1.011, 18.398], [3.0, 7.949, 12.894], [0.392, 8.074, 15.448], [4.794, 2.783, 18.366]]}, "run_times": ["melt and quench of 2 cells with the learned potential PET-MAD, 64 runs (158 atoms): 2,548 to 8,130 s each on 4 vCPUs (AMD EPYC, Intel Xeon).", "r²SCAN relaxation, 119 runs (158 atoms): 164 to 1,508 s each on 16 vCPUs (AMD EPYC, Intel Xeon).", "HSE06 single point, 3 runs (158 atoms): 474 to 675 s each on 16 vCPUs (AMD EPYC)."]}